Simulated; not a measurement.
{"material": "amorphous Al₀.₈Sc₀.₂O₁.₅ on GaN", "family": "amorphous insulators on GaN and silicon carbide", "design": {"channel": "GaN", "host": "Al", "guest": "Sc", "share": 0.2, "nitrogen": 0}, "what": "one cell of amorphous Al₀.₈Sc₀.₂O₁.₅", "formula": "Al40Sc10O75", "method": "Quenched from the melt with the learned potential PET-MAD, which also gave the vibrations, and relaxed with its cell in r²SCAN (our DFT code). The gap with vibrations is from one snapshot, so its difference from the gap at rest is noisy. A gap is at Γ. It passes over one filled level for every 20 anions, and up to as many empty ones that are spread over fewer than ten atoms. Our DFT code is version 0.2.0, and VASP is version 6.6.1, in our patched build r10. PET-MAD gives forces in two ways, as the gradient of its energy and by a quicker direct prediction, which needn't agree with it. This cell was quenched with the gradient, and the glasses in the method's own check against measurements with the direct forces. The optical permittivity is from r²SCAN in VASP.", "check_against_measurements": {"summary": "Barriers for holes were compared with 18 photoemission values from three groups, mostly of simple oxides on GaN. A change of insulator within one group's values was 0.63 eV off, against 1.03 eV for predicting no change, but among the metal oxides alone it was hardly better than predicting no change. Barriers for electrons failed the same check (1.6 eV off, no better than no change), and oxynitrides, the interface's own dipole and the other properties are unchecked.", "properties": {"barrier for holes": {"bar": "missed, with an error in a change of 0.63 eV, where 0.5 was allowed and predicting no change gives 1.03", "least_change_taken_as_resolved": "0.65 eV"}}, "failed": {"barrier for electrons": "an error in a change of 1.63 eV, against a bar of 0.50 and 1.60 for predicting no change"}}, "known_limit": "Against 12 measured cases on GaN and SiC, ten of this method's conduction edges were within about 0.8 eV, as often high as low. MgO's was about 3 eV too low, and that of an oxide of Al and Ti 1.5 eV too high. So a change in the barrier for electrons between insulators was no better than predicting none.", "caveats": ["By our own rule, a cell is partly crystallised if its cations' strongest Bragg peak is over half a perfect crystal's. Glassy ones have 0.15 to 0.4 of it, and some lie between.", "The hybrid's gaps of these glasses can miss those of real films by about 2 eV either way. Silica's is 9.9 eV against a measured 8.9 (Afanas'ev and Stesmans, 2000), and MgO's barriers on GaN are 2.3 eV for holes and 0.1 for electrons, against a measured 1.2 and 2.8 (Supardan and colleagues, 2019)."], "quench_ps": 13.8, "partly_crystallised": false, "density_g_cm3": 3.132, "optical_permittivity_zz": 2.992, "gap_ev": {"r2scan": 4.621, "hse06": 5.767, "dielectric_dependent_pbe0": 7.362, "dielectric_dependent_pbe0_with_vibrations": 7.096}, "cations": {"Al": {"anions_around": 4.4, "median_bond_angstrom": 1.79}, "Sc": {"anions_around": 5.8, "median_bond_angstrom": 2.137}}, "largest_force_left_ev_angstrom": 0.035, "structure_from_learned_potential": {"lattice_angstrom": [[11.312, 0.0, 0.0], [0.0, 11.312, 0.0], [0.0, 0.0, 11.312]], "sites_fractional": [["O", 0.8242, 0.7059, 0.3281], ["O", 0.2794, 0.9739, 0.2269], ["Sc", 0.1043, 0.7008, 0.067], ["O", 0.8828, 0.34, 0.2525], ["Al", 0.5766, 0.9124, 0.2971], ["O", 0.0039, 0.2496, 0.4056], ["O", 0.9547, 0.1075, 0.8139], ["Al", 0.0908, 0.1713, 0.5073], ["Al", 0.9101, 0.1389, 0.6674], ["O", 0.4455, 0.6642, 0.9726], ["O", 0.2185, 0.1425, 0.9087], ["O", 0.14, 0.3199, 0.2119], ["Al", 0.8902, 0.3273, 0.9652], ["Al", 0.1226, 0.7418, 0.4812], ["O", 0.5302, 0.4539, 0.4563], ["Al", 0.6874, 0.5026, 0.4855], ["O", 0.4325, 0.1088, 0.3943], ["Sc", 0.1636, 0.5164, 0.279], ["O", 0.609, 0.9271, 0.984], ["Al", 0.6182, 0.1421, 0.7296], ["O", 0.7529, 0.5174, 0.1141], ["O", 0.2433, 0.8053, 0.417], ["O", 0.5722, 0.3284, 0.2132], ["Al", 0.3434, 0.7428, 0.889], ["O", 0.5409, 0.0363, 0.2052], ["O", 0.6604, 0.9951, 0.399], ["Al", 0.5669, 0.742, 0.6054], ["O", 0.8092, 0.8859, 0.5407], ["O", 0.7035, 0.4621, 0.6422], ["O", 0.3578, 0.2045, 0.1858], ["O", 0.6576, 0.4725, 0.899], ["Al", 0.6869, 0.9919, 0.5544], ["Al", 0.7216, 0.867, 0.0705], ["O", 0.5322, 0.2187, 0.9938], ["O", 0.8549, 0.4666, 0.481], ["O", 0.3578, 0.5979, 0.4873], ["Al", 0.9655, 0.7517, 0.2863], ["Al", 0.663, 0.2923, 0.9127], ["O", 0.881, 0.6819, 0.5964], ["O", 0.9988, 0.821, 0.4238], ["Al", 0.7782, 0.5633, 0.9661], ["O", 0.4451, 0.8424, 0.8292], ["Al", 0.9625, 0.5521, 0.555], ["Sc", 0.6006, 0.1547, 0.3415], ["O", 0.7358, 0.8421, 0.8083], ["O", 0.6709, 0.8295, 0.2102], ["Al", 0.0025, 0.2414, 0.2444], ["O", 0.9242, 0.4776, 0.9702], ["Al", 0.3611, 0.7115, 0.3764], ["O", 0.5831, 0.1247, 0.5778], ["Al", 0.369, 0.4365, 0.4939], ["O", 0.3663, 0.4021, 0.0528], ["Al", 0.8399, 0.7461, 0.7444], ["Al", 0.7479, 0.3802, 0.1879], ["O", 0.3031, 0.3898, 0.3593], ["O", 0.7197, 0.7129, 0.0218], ["O", 0.8685, 0.2682, 0.593], ["O", 0.3868, 0.0191, 0.0121], ["O", 0.7003, 0.4892, 0.3221], ["O", 0.055, 0.6771, 0.8985], ["O", 0.4729, 0.0706, 0.7922], ["Al", 0.4598, 0.2924, 0.1048], ["Al", 0.4405, 0.3452, 0.712], ["O", 0.5775, 0.2925, 0.7669], ["O", 0.083, 0.9934, 0.9961], ["O", 0.2613, 0.6789, 0.773], ["Al", 0.392, 0.0516, 0.1631], ["Sc", 0.8107, 0.9919, 0.854], ["O", 0.4124, 0.7586, 0.6203], ["O", 0.679, 0.1205, 0.8759], ["O", 0.0425, 0.6294, 0.2318], ["Sc", 0.1233, 0.8106, 0.7895], ["Sc", 0.1839, 0.3733, 0.0139], ["O", 0.9995, 0.0515, 0.567], ["Al", 0.2413, 0.9748, 0.9628], ["Al", 0.7991, 0.7455, 0.4751], ["Al", 0.5494, 0.455, 0.3046], ["O", 0.2078, 0.1431, 0.4071], ["O", 0.4607, 0.8311, 0.3579], ["O", 0.8427, 0.9566, 0.0328], ["O", 0.5773, 0.8982, 0.6202], ["Sc", 0.3005, 0.9744, 0.391], ["O", 0.8452, 0.6182, 0.8296], ["O", 0.9466, 0.8662, 0.7448], ["Al", 0.8618, 0.3142, 0.4275], ["Al", 0.978, 0.9777, 0.1124], ["O", 0.3462, 0.039, 0.6172], ["Al", 0.3402, 0.6105, 0.6522], ["Al", 0.1887, 0.3583, 0.7157], ["O", 0.6597, 0.6697, 0.4979], ["O", 0.1094, 0.813, 0.6153], ["O", 0.5169, 0.5777, 0.2174], ["Sc", 0.3789, 0.5728, 0.1045], ["O", 0.0011, 0.8329, 0.1604], ["O", 0.3173, 0.2725, 0.7682], ["O", 0.0869, 0.5904, 0.4698], ["O", 0.1165, 0.243, 0.6416], ["O", 0.2431, 0.9557, 0.8015], ["O", 0.295, 0.6337, 0.2561], ["O", 0.2337, 0.8101, 0.9819], ["O", 0.2625, 0.4633, 0.6244], ["Al", 0.0649, 0.131, 0.9197], ["Al", 0.2581, 0.2516, 0.3005], ["Al", 0.8359, 0.387, 0.6871], ["O", 0.9698, 0.4783, 0.6937], ["Al", 0.9706, 0.895, 0.579], ["O", 0.7657, 0.068, 0.6775], ["O", 0.6154, 0.6709, 0.736], ["O", 0.7225, 0.2567, 0.3959], ["O", 0.8158, 0.3156, 0.8257], ["O", 0.7599, 0.2964, 0.0465], ["O", 0.024, 0.2577, 0.9991], ["O", 0.4133, 0.2963, 0.5647], ["Al", 0.4338, 0.1459, 0.5413], ["Al", 0.4295, 0.9135, 0.6907], ["O", 0.9852, 0.0983, 0.2012], ["O", 0.1878, 0.5375, 0.0808], ["Al", 0.6117, 0.5174, 0.7565], ["Al", 0.5323, 0.0614, 0.9452], ["Al", 0.3074, 0.1096, 0.7763], ["Al", 0.0009, 0.5368, 0.8452], ["Sc", 0.6908, 0.6456, 0.212], ["Sc", 0.5929, 0.768, 0.8911], ["O", 0.132, 0.4276, 0.848], ["O", 0.46, 0.5013, 0.7144]]}, "structure_after_r2scan": {"lattice_angstrom": [[11.521, -0.114, 0.019], [-0.114, 11.052, -0.148], [0.019, -0.148, 11.366]], "sites_fractional": [["O", 0.8284, 0.705, 0.3251], ["O", 0.2838, 0.955, 0.2278], ["Sc", 0.1059, 0.6993, 0.0664], ["O", 0.8831, 0.3262, 0.2588], ["Al", 0.5772, 0.9181, 0.3019], ["O", 0.0065, 0.2385, 0.4044], ["O", 0.958, 0.1124, 0.8122], ["Al", 0.0926, 0.1633, 0.506], ["Al", 0.9134, 0.135, 0.6664], ["O", 0.4387, 0.6651, 0.9685], ["O", 0.216, 0.1521, 0.9192], ["O", 0.1382, 0.3177, 0.2144], ["Al", 0.8898, 0.3275, 0.9577], ["Al", 0.1224, 0.7399, 0.4808], ["O", 0.5321, 0.4417, 0.4451], ["Al", 0.6908, 0.4385, 0.4717], ["O", 0.4321, 0.1121, 0.4007], ["Sc", 0.1693, 0.5134, 0.2822], ["O", 0.5988, 0.9289, 0.9914], ["Al", 0.6187, 0.1472, 0.7343], ["O", 0.7887, 0.5414, 0.117], ["O", 0.2501, 0.7989, 0.4301], ["O", 0.5429, 0.3129, 0.2256], ["Al", 0.3397, 0.7474, 0.8888], ["O", 0.5352, 0.0396, 0.211], ["O", 0.66, 0.0111, 0.3995], ["Al", 0.571, 0.7425, 0.6001], ["O", 0.807, 0.8897, 0.5314], ["O", 0.705, 0.448, 0.6355], ["O", 0.3424, 0.1924, 0.1842], ["O", 0.6629, 0.4812, 0.8992], ["Al", 0.6884, 0.9973, 0.5531], ["Al", 0.7147, 0.8747, 0.0704], ["O", 0.5316, 0.2236, 0.9984], ["O", 0.8571, 0.4608, 0.4732], ["O", 0.3683, 0.5934, 0.4904], ["Al", 0.9678, 0.7511, 0.285], ["Al", 0.6588, 0.301, 0.9186], ["O", 0.8719, 0.6843, 0.5886], ["O", 0.0075, 0.8232, 0.4206], ["Al", 0.7851, 0.5737, 0.9638], ["O", 0.445, 0.8452, 0.8299], ["Al", 0.9572, 0.554, 0.5502], ["Sc", 0.5902, 0.1697, 0.3449], ["O", 0.7289, 0.8487, 0.8151], ["O", 0.6729, 0.8384, 0.2129], ["Al", 0.0056, 0.2345, 0.2443], ["O", 0.9267, 0.48, 0.9615], ["Al", 0.3676, 0.709, 0.3849], ["O", 0.5837, 0.1295, 0.5845], ["Al", 0.3743, 0.431, 0.4938], ["O", 0.3591, 0.3964, 0.0547], ["Al", 0.8216, 0.7461, 0.739], ["Al", 0.7781, 0.4019, 0.1839], ["O", 0.296, 0.3835, 0.3668], ["O", 0.7104, 0.7174, 0.0202], ["O", 0.8793, 0.265, 0.5917], ["O", 0.3835, 0.021, 0.0115], ["O", 0.7008, 0.479, 0.3061], ["O", 0.0587, 0.6797, 0.8967], ["O", 0.4713, 0.0738, 0.7952], ["Al", 0.4452, 0.2839, 0.1086], ["Al", 0.4386, 0.3519, 0.7196], ["O", 0.5736, 0.3004, 0.7746], ["O", 0.0774, 0.9889, 0.989], ["O", 0.2605, 0.6847, 0.7694], ["Al", 0.39, 0.0406, 0.1644], ["Sc", 0.8113, 0.9972, 0.8513], ["O", 0.4209, 0.7588, 0.6237], ["O", 0.6755, 0.1236, 0.8785], ["O", 0.0557, 0.6327, 0.2369], ["Sc", 0.1176, 0.8139, 0.7886], ["Sc", 0.1824, 0.3701, 0.0084], ["O", 0.9998, 0.0458, 0.5673], ["Al", 0.237, 0.9785, 0.9672], ["Al", 0.7872, 0.7423, 0.469], ["Al", 0.5489, 0.455, 0.2942], ["O", 0.2055, 0.1326, 0.4042], ["O", 0.461, 0.8361, 0.3616], ["O", 0.8369, 0.9619, 0.0299], ["O", 0.5824, 0.9029, 0.6234], ["Sc", 0.3035, 0.9691, 0.392], ["O", 0.8486, 0.6258, 0.8292], ["O", 0.9335, 0.8681, 0.7407], ["Al", 0.8701, 0.3042, 0.4299], ["Al", 0.9726, 0.9708, 0.1041], ["O", 0.35, 0.0347, 0.6209], ["Al", 0.3452, 0.6132, 0.6539], ["Al", 0.1926, 0.3587, 0.7148], ["O", 0.6463, 0.686, 0.4789], ["O", 0.098, 0.8048, 0.6179], ["O", 0.5249, 0.5755, 0.2036], ["Sc", 0.3785, 0.5733, 0.1029], ["O", 0.9916, 0.8245, 0.1518], ["O", 0.3168, 0.2756, 0.7739], ["O", 0.0852, 0.5849, 0.4703], ["O", 0.1238, 0.2411, 0.637], ["O", 0.2376, 0.9611, 0.8068], ["O", 0.3064, 0.6258, 0.2628], ["O", 0.2344, 0.8128, 0.9863], ["O", 0.2715, 0.4632, 0.6293], ["Al", 0.0645, 0.1316, 0.9195], ["Al", 0.2519, 0.2452, 0.3009], ["Al", 0.8371, 0.384, 0.6861], ["O", 0.9654, 0.483, 0.6893], ["Al", 0.9632, 0.8862, 0.5766], ["O", 0.7662, 0.0734, 0.6786], ["O", 0.636, 0.6722, 0.7245], ["O", 0.7157, 0.2797, 0.4233], ["O", 0.8123, 0.3141, 0.8226], ["O", 0.7616, 0.3118, 0.047], ["O", 0.0178, 0.2585, 0.0015], ["O", 0.4174, 0.2975, 0.5732], ["Al", 0.4371, 0.1443, 0.5491], ["Al", 0.4383, 0.9155, 0.6918], ["O", 0.9882, 0.0888, 0.1997], ["O", 0.1906, 0.5381, 0.08], ["Al", 0.6202, 0.5144, 0.7511], ["Al", 0.5294, 0.0636, 0.9464], ["Al", 0.3083, 0.1107, 0.7831], ["Al", 0.0011, 0.5399, 0.8392], ["Sc", 0.6926, 0.6535, 0.2115], ["Sc", 0.5869, 0.7676, 0.8912], ["O", 0.1289, 0.4269, 0.8443], ["O", 0.4673, 0.5098, 0.72]]}, "run_times": ["r²SCAN and HSE06 on the channel's crystal in our DFT code (4 atoms): 11 s on 16 vCPUs (Intel Xeon).", "melt and quench of the insulator on the channel with PET-MAD, 10 runs (302 atoms): 1,037 to 1,952 s each on 16 vCPUs (AMD EPYC, Intel Xeon).", "r²SCAN relaxation of the stack in our DFT code, 10 runs (392 atoms): 285 to 1,495 s each on 16 vCPUs (AMD EPYC, Intel Xeon).", "melt, quench and vibrations of the glass with PET-MAD, on its energy's gradient, 6 runs (125 atoms): 2,497 to 2,616 s each on 4 vCPUs (Intel Xeon).", "r²SCAN relaxation of the glass in our DFT code, 6 runs (125 atoms): 159 to 371 s each on 16 vCPUs (Intel Xeon).", "levels of the glass in our DFT code, once with HSE06 and twice with dielectric-dependent PBE0, 6 runs (125 atoms): 276 to 1,041 s each on 16 vCPUs (Intel Xeon)."]}